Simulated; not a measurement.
{"formula": "Sr6Pd2N", "space_group": "P2_1/c", "property": "electric field gradients and quadrupole couplings", "method": {"name": "r²SCAN", "program": "dft", "known_error": "These runs use the DFT code's usual PAW data, as the ground state did."}, "notes": ["The gradients are for atoms at rest. Vzz is the tensor's principal value of largest size. A coupling is the size of eQVzz/h, for the isotope's tabulated quadrupole moment Q (Stone, IAEA, INDC(NDS)-0833, 2021). A site's number counts its element's sites in the structure's order.", "The gradients are those of the magnetic state, whose order, uneven filling of the orbitals or slight distortion can give a site a gradient or an asymmetry that the structure's symmetry forbids. Where it makes a site's atoms differ, the largest is given. An NQR line leaves out the hyperfine field of that order, which would split it."], "caution": "Some of these results are doubtful; see the notes after them.", "values": {"sites": {"Sr1": {"Vzz_1e21_V_per_m2": -7.27, "asymmetry": 0.74, "isotope": "87Sr", "quadrupole_coupling_size_MHz": 53.6, "highest_NQR_line_MHz": 8.53}, "Sr2": {"Vzz_1e21_V_per_m2": -8.69, "asymmetry": 0.65, "isotope": "87Sr", "quadrupole_coupling_size_MHz": 64.1, "highest_NQR_line_MHz": 10.3}, "Sr3": {"Vzz_1e21_V_per_m2": -8.05, "asymmetry": 0.38, "isotope": "87Sr", "quadrupole_coupling_size_MHz": 59.4, "highest_NQR_line_MHz": 9.78}, "Pd": {"Vzz_1e21_V_per_m2": null}, "N": {"Vzz_1e21_V_per_m2": 0.97, "asymmetry": 0.43, "Vzz_axis": "towards a neighbouring Sr", "isotope": "14N", "quadrupole_coupling_size_MHz": 0.48, "highest_NQR_line_MHz": 0.411}}}, "structure": {"cell": {"a": 7.153, "b": 8.009, "c": 12.401, "beta": 124.46}, "sites": [["Sr", "4e", 0.1147, 0.0385, 0.2364], ["Sr", "4e", 0.2122, 0.7074, 0.0601], ["Sr", "4e", 0.3615, 0.156, 0.061], ["Pd", "4e", 0.2885, 0.1045, 0.751], ["N", "2a", 0, 0, 0]], "relaxed_in": "r²SCAN", "starting_structure": "a calculated one from the Alexandria database"}, "ground_state": {"method": "r²SCAN", "program": "dft", "energy_above_hull_meV_per_atom": 29, "magnetic_order": "ferromagnetic", "kind_of_order_is_decided_in_this_method": false}, "notes_on_the_results": {"notes": ["In 10²¹ V/m², Vzz comes out as +4.45 (asymmetry 0.49) at Pd. That isn't given as a value, since it's what is left of large parts that cancel, on which our codes have disagreed.", "At Sr1, Sr2 and Sr3, a coarser mesh of k-points may change the gradient by up to a quarter, or by 0.04 × 10²¹ V/m² where it is small.", "The remaining notes are on the crystal's structure and ground state.", "The magnetic order is undecided, since no order with opposed spins was tried. DFT often gives a metal weak moments that the real one lacks, so this one's may not be real."]}, "run_times": {"this_property": ["r²SCAN single point with electric field gradients (18 atoms, 336 k-points, spin-polarised): 6.7 min on 16 vCPUs (Intel Xeon).", "r²SCAN single point with electric field gradients on a coarser k-mesh as a check (18 atoms, 144 k-points, spin-polarised): 3.4 min on 16 vCPUs (Intel Xeon).", "Together these used 2.7 vCPU-hours."]}}